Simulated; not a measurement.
{"series": "Capture at the (0/-1) level of W_In in crystalline InGaZnO₄, with Ga and Zn ordered in rows, alone and with a neighbouring defect", "what_changes": "the neighbour", "about": "These values are gathered from the members' own records, and the series may have further members that aren't given here. A pair of members is compared in the methods that have both. The methods disagree on it if two put it in opposite orders, each by more than any stated margin, and it's otherwise too close to tell if one is within that margin. Signs are counted likewise. A percentage is null where the mean size is within the margin. Agreement between methods doesn't show that they're right.", "quantities": [{"quantity": "the level above the valence band, in eV", "methods_and_checks": ["DFT, in supercells of 120 to 224 sites, with the screened hybrid HSE06, r²SCAN with 1/ε∞ of exact exchange (DD-r²SCAN), the middle-range hybrid HISS and plain r²SCAN. Each has its own band edges and its own curves, along the line between the two charges' minima. A small v is a vacancy. HSE06's levels passed their lab check, missing 55 measured ones, mostly in Si, Ge and GaN, by 0.13 eV on average (10% of the gap), while HISS's and r²SCAN's failed it. HSE06's differences within a host missed by 0.14 eV, nearly their own mean size, its only three in oxides were about 0.4 eV too shallow, and no gate oxide or silicon nitride was checked."], "members": [{"member": "W_In–v_Ga", "note": "It lies on site 2 of In's 2 kinds (6 O at a mean 2.19 Å in the crystal). Its own record has further notes. It's outside the gap in r²SCAN."}, {"member": "W_In–v_In", "note": "It lies on site 1 of In's 2 kinds (6 O at a mean 2.19 Å in the crystal) and site 2 of In's 2 kinds (6 O at a mean 2.19 Å in the crystal). It's outside the gap in r²SCAN.", "HSE06": 2.93, "DD-r²SCAN": 3.36, "HISS": 3.28, "r²SCAN": 2.13}]}, {"quantity": "the mean of the two charges' relaxation energies, in eV", "methods_and_checks": ["DFT, in supercells of 120 to 224 sites, with the screened hybrid HSE06, r²SCAN with 1/ε∞ of exact exchange (DD-r²SCAN), the middle-range hybrid HISS and plain r²SCAN. Each has its own band edges and its own curves, along the line between the two charges' minima. A small v is a vacancy. These missed their lab check: 20 in HSE06, mostly in GaN, were too large by 0.17 eV on average (53% of their mean), as an offset and not a factor, though changes within a host were good to 28%."], "members": [{"member": "W_In–v_Ga", "note": "It lies on site 2 of In's 2 kinds (6 O at a mean 2.19 Å in the crystal). Its own record has further notes. HSE06's and r²SCAN's rest on an extended curve.", "HSE06": 1.12, "DD-r²SCAN": 1.19, "HISS": 1.22, "r²SCAN": 0.94}, {"member": "W_In–v_In", "note": "It lies on site 1 of In's 2 kinds (6 O at a mean 2.19 Å in the crystal) and site 2 of In's 2 kinds (6 O at a mean 2.19 Å in the crystal). HSE06's and r²SCAN's rest on an extended curve.", "HSE06": 1.11, "DD-r²SCAN": 1.19, "HISS": 1.25, "r²SCAN": 0.95}], "agreement": {"margin": 0.03, "all methods": {"on_each_member's_sign": {"agree": 2, "disagree": 0}, "on_each_pair's_order": {"agree": 0, "disagree": 0, "too_close_to_tell": 1}}, "DD-r²SCAN against HSE06": {"on_each_member's_sign": {"agree": 2, "disagree": 0}, "on_each_pair's_order": {"agree": 0, "disagree": 0, "too_close_to_tell": 1}, "mean_difference": 0.075, "mean_absolute_difference_as_percent_of_the_mean_size": 6.7, "mean_absolute_difference_in_changes_between_members_as_percent_of_their_mean_size": null}, "HISS against HSE06": {"on_each_member's_sign": {"agree": 2, "disagree": 0}, "on_each_pair's_order": {"agree": 0, "disagree": 0, "too_close_to_tell": 1}, "mean_difference": 0.12, "mean_absolute_difference_as_percent_of_the_mean_size": 10.8, "mean_absolute_difference_in_changes_between_members_as_percent_of_their_mean_size": null}, "r²SCAN against HSE06": {"on_each_member's_sign": {"agree": 2, "disagree": 0}, "on_each_pair's_order": {"agree": 0, "disagree": 0, "too_close_to_tell": 1}, "mean_difference": -0.17, "mean_absolute_difference_as_percent_of_the_mean_size": 15.2, "mean_absolute_difference_in_changes_between_members_as_percent_of_their_mean_size": null}}}, {"quantity": "the classical barrier to capturing an electron, in eV, where the level is in the gap and the curves give one under 2.5", "methods_and_checks": ["DFT, in supercells of 120 to 224 sites, with the screened hybrid HSE06, r²SCAN with 1/ε∞ of exact exchange (DD-r²SCAN), the middle-range hybrid HISS and plain r²SCAN. Each has its own band edges and its own curves, along the line between the two charges' minima. A small v is a vacancy. These missed their lab check: half of 16 in HSE06 were 0.12 to 2.3 eV where the measured activation energy is under 0.09, so a high one doesn't show that the real capture is slow."], "members": [{"member": "W_In–v_Ga", "note": "It lies on site 2 of In's 2 kinds (6 O at a mean 2.19 Å in the crystal). Its own record has further notes.", "DD-r²SCAN": 0.04, "HISS": 0.03}, {"member": "W_In–v_In", "note": "It lies on site 1 of In's 2 kinds (6 O at a mean 2.19 Å in the crystal) and site 2 of In's 2 kinds (6 O at a mean 2.19 Å in the crystal).", "DD-r²SCAN": 0.05, "HISS": 0.05}]}, {"quantity": "the classical barrier to capturing a hole, in eV, where the level is in the gap and the curves give one under 2.5", "methods_and_checks": ["DFT, in supercells of 120 to 224 sites, with the screened hybrid HSE06, r²SCAN with 1/ε∞ of exact exchange (DD-r²SCAN), the middle-range hybrid HISS and plain r²SCAN. Each has its own band edges and its own curves, along the line between the two charges' minima. A small v is a vacancy. These missed their lab check: half of 16 in HSE06 were 0.12 to 2.3 eV where the measured activation energy is under 0.09, so a high one doesn't show that the real capture is slow."], "members": [{"member": "W_In–v_Ga", "note": "It lies on site 2 of In's 2 kinds (6 O at a mean 2.19 Å in the crystal). Its own record has further notes."}, {"member": "W_In–v_In", "note": "It lies on site 1 of In's 2 kinds (6 O at a mean 2.19 Å in the crystal) and site 2 of In's 2 kinds (6 O at a mean 2.19 Å in the crystal)."}]}]}